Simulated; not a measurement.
{"formula": "Ba2CaCoV2F14", "space_group": "C2/c", "property": "refractive index and optical absorption", "method": {"name": "r²SCAN+U by independent particles, moved to HSE06's gap, without excitons, local fields, phonons or spin–orbit coupling", "program": "dft", "known_error": "We have no test on magnets, and in our tests on 54 other crystals with direct gaps over 1.2 eV, it missed the refractive index measured below the gap by 3% on average."}, "notes": ["In a magnet one shift for all transitions is crude, and those within an ion's own shell, which colour many such crystals, are missing.", "The onsets share the error of HSE06's gap. In our tests on 44 magnetic insulators of 3d metals, HSE06 missed the measured gap, mostly an edge of absorption, by 0.7 eV on average, and was usually too wide.", "The remaining notes are on the crystal's structure and ground state.", "In our tests on five chlorides and bromides, the gap in r²SCAN with a U was up to 1.5 eV too narrow. We have tested no fluoride, whose gap may be several eV too narrow.", "r²SCAN+U can choose the wrong magnetic order, or give one to a crystal that really has none."], "structure": {"cell": {"a": 13.726, "b": 5.357, "c": 14.858, "beta": 91.6}, "sites": [["Ba", "8f", 0.1916, 0.4565, 0.1198], ["Ca", "4e", 0, 0.943, 0.25], ["Co", "4a", 0, 0, 0], ["V", "8f", 0.1187, 0.4983, 0.3764], ["F", "8f", 0.0108, 0.41, 0.6579], ["F", "8f", 0.0567, 0.0874, 0.1206], ["F", "8f", 0.0838, 0.308, 0.4858], ["F", "8f", 0.1238, 0.2046, 0.9529], ["F", "8f", 0.1264, 0.2185, 0.2976], ["F", "8f", 0.1613, 0.2827, 0.7758], ["F", "8f", 0.2498, 0.45, 0.4165]], "relaxed_in": "r²SCAN+U (U = 2.3 eV on Co and 1 eV on V)", "starting_structure": "a calculated one from the Materials Project"}, "values": {"refractive_index_at_long_wavelengths": 1.54, "electronic_permittivity": 2.37, "refractive_index_at_589_nm": 1.55, "refractive_index_at_589_nm_by_polarisation": {"at 26° from c": 1.54, "along b": 1.55, "at 28° from a": 1.56}, "birefringence_at_long_wavelengths": 0.019, "birefringence_at_589_nm": 0.02, "abbe_number": 78, "onset_of_direct_absorption_at_1_per_μm_eV": 5.23, "onset_above_band_gap_eV": 1.57, "onset_of_direct_absorption_at_10_per_μm_eV": 7.73, "direct_absorption_at_589_nm_per_μm": 0, "efficiency_of_an_ideal_solar_cell_0.5_μm_thick_by_direct_absorption_percent": 0.0}, "ground_state": {"method": "r²SCAN+U", "program": "dft", "energy_above_hull_meV_per_atom": 0, "magnetic_order": "antiferromagnetic"}, "notes_on_the_results": {"notes": ["Every transition is moved up by 1.81 eV, which makes the least direct gap 3.66 eV, as in HSE06. That is also its band gap, to within 0.02 eV.", "The transition across r²SCAN+U's least direct gap is forbidden or nearly so: its Kane energy 2|p|²/m is under 0.01 eV. No transition at that point up to 3.0 eV higher has a mean Kane energy of 1 eV.", "Direct absorption that is under 1 per μm, but can still matter in a thick piece, begins at the least direct gap of 3.66 eV.", "Some polarisation reaches 1 per μm at 5.21 eV, and each has done so by 6.76 eV. But they don't all reach it at once until 7.16 eV.", "Up to 11 eV, the mean ε₂, smoothed, has peaks of 0.14 at 5.8 eV, 0.49 at 7.8 eV and 2.5 at 10.7 eV."]}, "run_times": {"this_property": ["HSE06 single point with band energies (80 atoms, 6 k-points, bands at 2 k-points, spin-polarised): 3.4 min on 32 vCPUs (AMD EPYC).", "r²SCAN+U single point with independent-particle optics, 2 runs (80 atoms, 48 k-points, spin-polarised): 9.4 min (1 k-point for the optics, 232 empty bands) and 2.2 h (354 empty bands) on 32 vCPUs (AMD EPYC).", "Together these used 76 vCPU-hours."]}}